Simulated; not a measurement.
{"formula": "AgBiZnF6", "space_group": "P-31c", "property": "large polarons", "method": {"name": "r²SCAN, by Fröhlich's model and Feynman's solution of it, from the band masses, the Born charges and the vibrations at Γ", "program": "dft", "known_error": "In our tests on six simple semiconductors and halides, the electrons' coupling lay within 20% of the value that follows from measurements in five (listed by Devreese, arXiv:cond-mat/0004497) and was half of it in CuCl (whose measured phonon we took from memory), and holes, edges of d or f bands and compounds of Pb, Bi or Po weren't tested."}, "notes": ["Spin–orbit coupling is left out. Where an edge is made of the levels of Bi, other than s levels, it can change that carrier's mass severalfold, and the other values change with the mass.", "Masses are in electron masses, at the polar phonons' energy from each band edge, and α is the Fröhlich coupling. The model leaves out short-range forces, which can trap a carrier whatever its α.", "The remaining notes are on the crystal's structure and ground state.", "r²SCAN puts Cu's and Ag's filled d levels too high, so such a compound's gap is typically 1 to 2 eV too narrow, and can close.", "With spin–orbit coupling a gap in r²SCAN is usually too narrow, so it needn't be nearer the real one than the gap without."], "caution": "Some of these results are doubtful; see the notes after them.", "values": {"electron_frohlich_coupling": null, "electron_polaron_binding_meV": null, "electron_polaron_mass_m_e": null, "hole_frohlich_coupling": null, "hole_polaron_binding_meV": null, "hole_polaron_mass_m_e": null, "mean_longitudinal_polar_phonon_meV": null}, "structure": {"cell": {"a": 5.835, "c": 9.334}, "sites": [["Ag", "2b", 0, 0, 0], ["Bi", "2c", "1/3", "2/3", 0.25], ["Zn", "2d", "2/3", "1/3", 0.25], ["F", "12i", 0.0307, 0.3795, 0.6336]], "relaxed_in": "r²SCAN", "starting_structure": "a calculated one from the Alexandria database"}, "ground_state": {"method": "r²SCAN", "program": "dft", "energy_above_hull_meV_per_atom": 95, "magnetic_order": "none"}, "notes_on_the_results": {"notes": ["A vibration at Γ is imaginary, at 67i cm⁻¹, so the crystal would distort. That vibration's kinetic energy is 75% F and 13% Bi.", "ε∞ is 2.78. What follows is for the undistorted crystal, and leaves out any vibration that stays imaginary with the long wave's own field. By the others, 1/ε∞ − 1/ε₀, as a mean over directions, is 0.249. The longitudinal polar modes that screen most lie between 28 and 53 meV. Of all this, only ε∞ counts as a value.", "Electrons, at Γ: the conductivity mass is 1.0, and α uses ⟨√m⟩² = 1.1. Summed over the polar modes, α is 4.58, and with a mean phonon of 44 meV the length √(ħ/2mω) is 9.1 Å. The polaron is bound by 215 meV, and its mass is 3.5. None of these numbers for the electrons counts as a value, since the crystal would distort.", "Holes, at Γ: the conductivity mass is 8.5, and α uses ⟨√m⟩² = 12, over 2 bands. Summed over the polar modes, α is 15.61, and with a mean phonon of 44 meV the length √(ħ/2mω) is 2.6 Å. The polaron is bound by 1280 meV, and its mass is 20000. With the band's anisotropy, the coupling is taken to add to the polaron's mass as α = 19.20 would in a round band. The bands' mixing, which is left out, would make the polaron heavier. By direction and band, the masses run from about 2.5 to 83 or more, so one mass stands for them only roughly. The polaron's binding and mass are unsure, since so strongly coupled a carrier may well trap itself and hop, which a large polaron's model doesn't describe. None of these numbers for the holes counts as a value, since the crystal would distort."]}, "run_times": {"this_property": ["r²SCAN DFPT Γ-point phonons, permittivity and Born charges with their ground state (18 atoms, 48 k-points, further k-points of its own for the field's response): 75 s on 16 vCPUs (Intel Xeon).", "r²SCAN single point with band energies (18 atoms, 48 k-points, bands at 56 k-points): 12 s on 16 vCPUs (Intel Xeon).", "Together these used 23 vCPU-minutes."]}}